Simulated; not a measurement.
{"material": "amorphous Si₆₆B₂₁Ca₁₃ oxynitride with 16% N", "family": "silicate glasses and oxynitrides", "design": {"base": "Si", "second": "Ca", "second_percent": 13, "third": "B", "third_percent": 21, "fourth": null, "fourth_percent": 0, "nitrogen": 16}, "nominal_atomic_percent": {"B": 7.97, "Ca": 4.93, "N": 9.93, "O": 52.11, "Si": 25.05}, "method": "One cell of this glass, which learned potentials quenched from the melt and DFT then relaxed. One cell's values scatter about the glass's. Springs kept the hot anions from pairing. So fast a quench leaves more disorder than a real glass has, and the composition may really crystallise or unmix. VASP then calculated the cells in r²SCAN+rVV10 at one k-point, without spin. A cell counts as relaxed if no force is over 0.15 eV/Å. A learned potential proposes how the ions follow a strain or a field, and directions in which it slides are pinned. That can leave one cell's modulus a fifth too high. The moduli are Voigt's averages, an upper bound. Neighbours are counted within 1.32 times the cation's usual distance to its three nearest anions, and their means are over the cations. The mean bond length averages each kind of bond's median. The formation energy is from the elements' crystals and molecules, whose runs had their own cutoff and k-meshes, with no correction. The electrons' responses are plain r²SCAN's. The spectrum is of independent electrons on a finer mesh, with the empty bands raised by HSE06's shift. Tauc's line is fitted where α is 30,000 to 200,000 per cm, and no gap is given where it ends well below the cells' lowest transitions. The index is at 633 nm, from ε∞ in a finite field, with that spectrum's dispersion.", "check_against_measurements": {"summary": "Against measurements on dense films and bulk glasses of oxides and oxynitrides, this method's mean error, and its root-mean-square error in a change, were: density 1% low and 5% (45 cases); Young's modulus 18% low and 21% (29 cases); index 1% high and 3% (34 cases); dielectric constant κ 3% low and 37% (76 cases); Tauc gap 13% low and 23% (31 cases, and 1 with no value). Over amorphous materials of all sorts, they were 1% high and 2% for 50 bond lengths, and 1% high and 13% for 53 coordination numbers. No formation energy or thermal conductivity was compared.", "properties": {"density": {"bar": "met", "least_change_taken_as_resolved": "12%"}, "Young's modulus": {"bar": "missed, with an error in a change of 21% (23% among films), against a bar of 11% and 64% for predicting no change", "least_change_taken_as_resolved": "26%"}, "refractive index": {"bar": "missed, with an error in a change of 4.1% among films, against a bar of 3.5% and 19% for predicting no change", "least_change_taken_as_resolved": "7%"}, "dielectric constant κ": {"bar": "missed, with an error in a change of 37% (45% among films), against a bar of 15% and 90% for predicting no change", "least_change_taken_as_resolved": "45%"}, "Tauc gap": {"bar": "missed, with an error in a change of 23%, against a bar of 9% and 39% for predicting no change", "least_change_taken_as_resolved": "26%"}, "mean bond length": {"bar": "missed, with an error in a change of 2.7% among films, against a bar of 2% and 22% for predicting no change", "least_change_taken_as_resolved": "4%"}, "mean coordination number": {"bar": "missed, with an error in a change of 13% (15% among films), against a bar of 10% and 69% for predicting no change", "least_change_taken_as_resolved": "17%"}}}, "caution": "Some of these results are doubtful; see the notes after them.", "atoms_in_the_cell": {"B": 8, "Ca": 5, "N": 10, "O": 52, "Si": 25}, "density_g_per_cm3": 2.453, "youngs_modulus_gpa": 72.056, "mean_coordination": 4.026, "mean_bond_length_angstrom": 1.76, "formation_energy_ev_per_atom": -2.606, "static_dielectric_constant": 5.419, "refractive_index": 1.59, "tauc_gap_ev": 5.892, "bulk_modulus_gpa": 43.391, "shear_modulus_gpa": 29.453, "electronic_dielectric_constant": 2.492, "hse06_gap_between_levels_at_gamma_ev": 5.575, "failures": [], "structure_from_the_learned_potential": {"cubic_cell_side_angstrom": 10.98, "positions_angstrom": {"B": [[10.503, 9.49, 8.904], [1.086, 1.888, 0.772], [5.426, 8.93, 1.406], [10.276, 8.733, 2.418], [5.847, 0.263, 0.707], [0.573, 2.385, 7.469], [5.897, 6.071, 3.611], [7.532, 1.305, 8.356]], "Ca": [[5.67, 6.736, 8.804], [1.267, 8.449, 5.39], [0.4, 5.699, 1.318], [2.444, 10.137, 8.095], [7.995, 5.269, 0.408]], "N": [[5.165, 9.992, 0.443], [2.756, 6.606, 5.332], [5.88, 6.437, 5.043], [8.645, 6.527, 4.985], [10.466, 1.824, 6.695], [3.745, 8.381, 9.381], [8.351, 1.914, 5.041], [4.535, 5.904, 3.215], [5.15, 1.526, 0.77], [6.317, 9.067, 2.513]], "O": [[1.677, 7.938, 7.789], [7.194, 0.144, 1.064], [0.324, 3.303, 8.426], [6.924, 8.83, 5.124], [10.299, 0.67, 3.583], [2.247, 3.919, 5.496], [3.694, 3.343, 10.292], [6.427, 0.743, 8.961], [4.924, 2.56, 7.803], [3.122, 5.465, 0.858], [0.284, 5.822, 5.275], [0.284, 9.61, 10.035], [4.036, 3.432, 2.236], [1.843, 1.988, 7.119], [4.346, 8.445, 4.259], [4.598, 10.921, 7.251], [6.238, 2.355, 3.192], [5.206, 10.733, 4.614], [9.459, 5.762, 2.302], [9.381, 4.264, 6.319], [7.849, 10.779, 3.574], [1.64, 1.605, 4.344], [10.721, 8.714, 3.639], [3.78, 0.859, 9.493], [6.379, 3.985, 1.011], [0.303, 1.995, 10.635], [7.511, 2.555, 7.833], [9.806, 4.305, 10.58], [1.978, 5.07, 3.155], [2.678, 10.214, 5.801], [9.79, 6.518, 7.476], [3.138, 5.769, 9.166], [0.586, 2.316, 1.973], [7.406, 7.531, 7.249], [6.146, 4.9, 7.914], [8.63, 0.499, 8.259], [6.987, 6.177, 2.802], [6.226, 3.402, 5.674], [9.439, 8.694, 8.742], [8.031, 4.144, 3.853], [0.114, 8.127, 1.361], [10.618, 3.188, 4.302], [9.084, 9.24, 1.848], [2.383, 9.376, 0.539], [4.571, 7.892, 1.082], [7.885, 6.745, 9.622], [1.366, 7.23, 10.341], [2.371, 1.45, 0.681], [10.917, 10.385, 7.898], [9.333, 10.523, 5.812], [1.316, 4.376, 10.556], [3.848, 1.682, 5.483]], "Si": [[6.206, 3.466, 7.307], [9.786, 0.337, 7.146], [1.817, 5.342, 4.846], [7.237, 7.317, 5.618], [8.963, 0.428, 4.487], [4.958, 1.066, 8.36], [3.73, 1.804, 10.859], [3.878, 8.944, 10.945], [4.036, 0.077, 5.679], [9.652, 2.863, 5.601], [7.705, 10.023, 2.164], [4.212, 6.862, 4.63], [8.648, 7.313, 8.349], [0.313, 1.937, 3.514], [9.804, 5.797, 6.023], [2.452, 7.319, 9.039], [0.033, 3.492, 10.009], [2.887, 4.725, 10.403], [5.567, 2.892, 1.79], [5.735, 9.283, 4.114], [7.113, 2.929, 4.414], [3.479, 4.943, 2.375], [2.394, 2.324, 5.584], [1.006, 8.627, 0.128], [8.403, 5.675, 3.478]]}}, "structure_relaxed_by_dft": {"cubic_cell_side_angstrom": 10.991, "positions_angstrom": {"B": [[10.517, 9.502, 8.918], [1.066, 1.892, 0.761], [5.435, 8.936, 1.405], [10.283, 8.744, 2.427], [5.846, 0.259, 0.704], [0.581, 2.395, 7.477], [5.902, 6.065, 3.619], [7.547, 1.305, 8.367]], "Ca": [[5.686, 6.763, 8.794], [1.257, 8.469, 5.384], [0.395, 5.702, 1.307], [2.452, 10.139, 8.098], [7.986, 5.268, 0.412]], "N": [[5.176, 9.993, 0.425], [2.751, 6.633, 5.335], [5.884, 6.44, 5.052], [8.653, 6.534, 4.989], [10.487, 1.829, 6.699], [3.75, 8.365, 9.391], [8.363, 1.914, 5.045], [4.535, 5.89, 3.233], [5.14, 1.518, 0.78], [6.327, 9.085, 2.511]], "O": [[1.669, 7.949, 7.801], [7.196, 0.148, 1.07], [0.33, 3.31, 8.438], [6.93, 8.837, 5.131], [10.317, 0.679, 3.583], [2.245, 3.934, 5.507], [3.697, 3.336, 10.304], [6.438, 0.733, 8.967], [4.936, 2.559, 7.811], [3.126, 5.458, 0.86], [0.282, 5.827, 5.275], [0.281, 9.613, 10.056], [4.023, 3.421, 2.244], [1.858, 2.0, 7.126], [4.36, 8.448, 4.258], [4.607, 10.937, 7.248], [6.245, 2.361, 3.199], [5.217, 10.742, 4.617], [9.468, 5.771, 2.299], [9.399, 4.272, 6.329], [7.872, 10.775, 3.582], [1.651, 1.624, 4.346], [10.717, 8.729, 3.655], [3.791, 0.842, 9.501], [6.361, 3.991, 1.026], [0.259, 2.005, 10.648], [7.519, 2.562, 7.85], [9.821, 4.352, 10.591], [1.98, 5.08, 3.163], [2.682, 10.232, 5.808], [9.798, 6.526, 7.484], [3.111, 5.757, 9.17], [0.593, 2.328, 1.973], [7.422, 7.538, 7.253], [6.151, 4.91, 7.93], [8.652, 0.506, 8.267], [6.995, 6.191, 2.808], [6.248, 3.408, 5.687], [9.452, 8.707, 8.744], [8.044, 4.153, 3.861], [0.121, 8.136, 1.378], [10.63, 3.197, 4.306], [9.097, 9.256, 1.841], [2.395, 9.371, 0.544], [4.582, 7.889, 1.086], [7.887, 6.759, 9.63], [1.363, 7.235, 10.355], [2.347, 1.441, 0.644], [10.942, 10.401, 7.916], [9.356, 10.537, 5.82], [1.316, 4.358, 10.587], [3.862, 1.694, 5.48]], "Si": [[6.217, 3.473, 7.32], [9.813, 0.343, 7.155], [1.82, 5.358, 4.853], [7.244, 7.321, 5.621], [8.983, 0.427, 4.491], [4.968, 1.063, 8.368], [3.724, 1.795, 10.865], [3.889, 8.94, 10.951], [4.043, 0.086, 5.676], [9.664, 2.868, 5.609], [7.717, 10.039, 2.163], [4.214, 6.865, 4.638], [8.662, 7.326, 8.358], [0.32, 1.95, 3.513], [9.814, 5.807, 6.027], [2.446, 7.314, 9.049], [0.021, 3.505, 10.017], [2.884, 4.717, 10.416], [5.555, 2.883, 1.8], [5.746, 9.29, 4.111], [7.129, 2.932, 4.419], [3.48, 4.94, 2.38], [2.407, 2.339, 5.591], [1.009, 8.633, 0.137], [8.412, 5.683, 3.479]]}}, "notes_on_the_results": {"known_limit": "Over the 6 cells of amorphous Si₆₆B₂₁Ca₁₃ oxynitride with 16% N, 3 of the 48 B atoms have only two neighbours. The learned potential's fast quench often leaves such atoms, so boron's coordination here, and the properties that depend on it, needn't be a real glass's."}, "run_times": ["melt and quench on the learned potential PET-MAD-S 1.6 (with VASP's single points, to correct its pressure), 6 runs (100 to 103 atoms): 2,940 to 3,898 s each on 4 vCPUs (Intel Xeon).", "r²SCAN+rVV10 relaxation in VASP, 6 runs (100 to 103 atoms): 255 to 893 s each on 16 vCPUs (AMD EPYC, Intel Xeon).", "r²SCAN response to a field in VASP, 4 runs (100 atoms): 844 to 1,284 s each on 16 vCPUs (AMD EPYC, Intel Xeon).", "r²SCAN response to a field in VASP (again, by damped steps, as the Born charges had missed their sum rule), 2 runs (100 atoms): 1,314 to 1,530 s each on 16 vCPUs (Intel Xeon).", "r²SCAN+rVV10 force constants in VASP, 4 runs (100 atoms): 373 to 809 s each on 16 vCPUs (AMD EPYC, Intel Xeon).", "r²SCAN+rVV10 elastic constants in VASP, 6 runs (100 to 103 atoms): 841 to 1,609 s each on 16 vCPUs (AMD EPYC).", "HSE06 levels in VASP, 4 runs (100 atoms): 139 to 174 s each on 16 vCPUs (AMD EPYC).", "r²SCAN optical spectrum in VASP, 4 runs (100 atoms): 394 to 576 s each on 16 vCPUs (AMD EPYC, Intel Xeon)."]}